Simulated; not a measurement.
{"formula": "Al2SiO5", "space_group": "Pnnm", "property": "point defect", "of": {"defect": "O vacancy", "site": ["O", "4g", 0.0773, 0.1371, 0]}, "method": {"name": "DD-RSH-CAM supercell at one k-point, with the atoms held where r²SCAN left them after a search in PBEsol, and corrected for its size", "program": "VASP 6.6.1, with our DFT code for the band gap and the permittivities, and pydefect 0.10.1 for the correction", "known_error": "Seven anion vacancies' levels were 0.2 eV from measured ones on average."}, "notes": ["In our tests on nine oxides of Zn, Cd or main-group metals, DD-RSH-CAM's gap was always wider than the measured one, by 0.7 eV on average. So this gap may be too wide, and levels may lie nearer one edge or both than is given.", "The remaining notes are on the crystal's structure and ground state.", "The gap in r²SCAN is typically 20 to 30% too narrow, by our tests."], "caution": "Some of these results are doubtful; see the notes after them.", "values": {"host_band_gap_eV": 9.4, "stable_charges": [2, 0], "further_charges_may_be_stable": true, "transition_levels": [{"charges": "+2/0", "above_valence_band_eV": 5.24, "below_conduction_band_eV": 4.16}]}, "structure": {"cell": {"a": 7.791, "b": 7.897, "c": 5.558}, "sites": [["Al", "4e", 0, 0, 0.2418], ["Al", "4g", 0.1297, 0.3612, 0], ["Si", "4g", 0.2462, 0.7484, 0], ["O", "4g", 0.0773, 0.1371, 0], ["O", "4g", 0.1029, 0.5999, 0], ["O", "4g", 0.4247, 0.6376, 0], ["O", "8h", 0.2298, 0.8666, 0.2396]], "relaxed_in": "r²SCAN", "starting_structure": "a measured one from the Crystallography Open Database"}, "ground_state": {"method": "r²SCAN", "program": "our DFT code", "energy_above_hull_meV_per_atom": 0, "magnetic_order": "none"}, "notes_on_the_results": {"notes": ["Charges from +2 to 0 were calculated, in a supercell of 64 atoms whose images lie 9.6 Å apart. There, at one mean-value k-point, away from Γ, VASP relaxed ten defect structures with PBEsol, and then, with r²SCAN, the best at each charge that the defect held. A relaxation stops, often at its first step in the second functional, once it is predicted to gain under 4 meV more in the first or 8 meV in the second, and that gain is counted. One that runs out of steps may have up to 50 meV left. The size correction (after Kumagai and Oba) uses a static permittivity of 5.4 to 8.6 by axis. Of three sites it is on the one that is lowest at a charge of +2, by 0.94 and 1.11 eV in PBEsol. Its other charges were started only there, and on another site its levels may differ. Of the four sites that O has, only three were calculated.", "VASP then ran DD-RSH-CAM on three of the defect's structures and on the perfect cell, with the atoms held. Those are the states that were stable in r²SCAN or might become so, and the hybrid hasn't tested any other charge. The valence-band top is the perfect cell's highest level, moved by r²SCAN's step from its k-point to the true top, and the gap of 9.4 eV is DD-RSH-CAM's by our DFT code. DD-RSH-CAM's share of exact exchange falls from 100% at short range to 38% at long range, which is the inverse of the crystal's electronic permittivity, and is half way between at 0.3 Å.", "As the Fermi level rises through the gap, the defect's charge goes from +2 to 0. (+2/0) lies 5.24 eV above the valence-band top and 4.16 eV below the conduction-band bottom. It takes more than one electron at once (negative U), and there the charge +1 lies 0.16 eV higher. No negative state was found to be stable in the gap.", "Counting from the valence-band top, the study from r²SCAN's energies, in HSE06's gap of 6.8 eV, has (+2/0) at 3.39 eV. That puts (+2/0) 3.43 eV below HSE06's conduction-band bottom.", "At a charge of +2, one O atom nearby moves 1.6 Å, to lie between two empty sites, and then has 1 Si at 1.75 Å and 1 Al at 1.78 Å. At a charge of 0, one O atom nearby moves 2.5 Å, into the empty site (so that the vacancy is then on that atom's site), and then has 3 Al at 1.79 to 1.84 Å.", "No run was made at a negative charge, since the search stops where PBEsol shows no level of the defect's own for more electrons, so such a state isn't ruled out.", "At a charge of 0 the vacancy has moved from the site that is named to a neighbouring one, which may be of another kind. Only the nearest neighbours are listed, so longer bonds may be left out.", "Another form of this crystal is 2 meV per atom lower, so this one may be unstable to a distortion that this supercell can't hold."]}, "run_times": {"this_property": ["Our DFT code, r²SCAN DFPT permittivity and Born charges with their ground state (32 atoms, 24 k-points, further k-points of its own for the field's response): 13 s on 16 vCPUs (AMD EPYC).", "Our DFT code, RPA@r²SCAN dielectric matrix at one q-point with its ground state (32 atoms, 2 k-points, 1,427 empty bands, 150 eV screening cutoff): 48 s on 16 vCPUs (AMD EPYC).", "Our DFT code, DD-RSH-CAM single point (32 atoms, 16 k-points): 78 s on 16 vCPUs (AMD EPYC).", "Our DFT code, r²SCAN single point (32 atoms, 24 k-points): 11 s on 4 vCPUs (AMD EPYC).", "Our DFT code, HSE06 single point (32 atoms, 16 k-points): 43 s on 16 vCPUs (AMD EPYC).", "Our DFT code, r²SCAN single point with band energies (32 atoms, 54 k-points, bands at 4 k-points): 16 s on 4 vCPUs (AMD EPYC).", "Our DFT code, r²SCAN DFPT Γ-point phonons, permittivity and Born charges with their ground state (32 atoms, 24 k-points, further k-points of its own for the field's response): 50 s on 16 vCPUs (AMD EPYC).", "pydefect, finite-size charge corrections, 11 runs: 2 to 3 s each on 4 vCPUs, summing to 26 s.", "Its runs, timed or not, include those on the perfect crystal, and the semilocal search for the defect's structures."]}}